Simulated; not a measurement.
{"defect": "a vacancy of O", "passivant": "2 N in place of 2 O beside it", "place": "1.5 Å into the amorphous Al₂O₃ from interface 1, monolayer MoS₂ under amorphous Al₂O₃", "stack": "amorphous Al₂O₃ on monolayer MoS₂", "series": ["the passivants of one O vacancy (at O134, a vacancy of O) in a stack of amorphous Al₂O₃ on monolayer MoS₂, by the passivant"], "model": "The clean cell has 210 atoms and is 12.7 × 11.0 Å in the plane. It repeats 6 Å of monolayer MoS₂ and 13 Å of amorphous Al₂O₃, with no vacuum. The periodic stack alternates unstrained monolayer MoS₂ with amorphous Al₂O₃, whose outermost O atoms are 11 Å apart, across van der Waals gaps. The oxide's faces have 2.9 hydroxyl groups per nm². The oxide was melted and quenched alone, between flat walls, on the learned potential NEP89, and then annealed on the learned potential PET-MAD, while a restraint kept the film from polarising along the normal. This one was chosen from 8 that r²SCAN+rVV10 relaxed, by their energies, gaps, built-in fields and odd coordinations. r²SCAN+rVV10 aged it by keeping whichever of 168 local disturbances lowered it, and relaxed its atoms and its period. It is one model of many possible local structures. The disorder of so small a cell leaves a built-in field of about 0.4 V/nm in the film, in HSE06, which shifts its levels with depth.", "method": "Plane-wave PAW DFT in our DFT code, with waves that fade out about a cutoff of 510 eV and end at 561, the one k-point (¼, ¼, ¼) and 0.01 eV of Gaussian smearing. The meta-GGA r²SCAN and the screened hybrid HSE06 each relaxed all the atoms, at a fixed lattice. In this stack r²SCAN has rVV10 and HSE06 has D3(BJ), and the others have no dispersion. In the model that corrects for periodic images, the sheet has its bulk crystal's permittivities over one layer's spacing, and a further 0.6 Å of vacuum, with smoothed edges, parts it from the insulator on each side. That width was fitted to the far atoms' potentials in 58 charged states of such stacks with glasses, and in five with h-BN. The learned potential PET-MAD, which knows no charge, relaxed 54 starts of the bare defect and 68 with the passivant, and proposed their forms. Rough neutral single points, and then the relaxed states' orbitals, suggested which charges could be stable with the Fermi level between about -0.6 and 3.7 eV on HSE06's scale below. No charge past ±4 was tried, nor past ±2 in a cell that differs from the clean one only by an O atom or an added H. r²SCAN relaxed the likeliest forms, and any that were built by rule, with the charge +2, +1 or 0 when bare and +4, +3, +2, +1, 0 or −2 with the passivant. In each charge that the bare defect or the passivated one held, it also relaxed any new form among the lowest two that another learned potential found from those forms and 32 or more distortions. For the bare and the passivated defect that search had two rounds, whose starts and forms are counted together, repeats included. The second had more and other distortions, and handed up to twice as many forms to r²SCAN. In the end each charge's Gaussian was moved across the layers from the defect's centre, by its fitted dipole over that charge and by 4 Å at most. The dipole was fitted again there, and that correction is the one used unless it gave a lower energy. The forms were then ranked again. HSE06 relaxed the lowest of them, and further starts. Each charge's lowest state was then solved again with a free spin and a search for lower electronic states. A charge counts only if it stays at the defect, and its periodic images are removed by this study's own solution of Komsa and Pasquarello's model for layered dielectrics. The single points are only of the charges that HSE06 holds. So small a cell can't show a shallow level. A layer's band edges are calculated apart, in the same functional on a k-mesh, and lined up by the potential at its inner atoms. They are the bulk material's, and lack a thin layer's confinement, though a monolayer's are those of the lone sheet. A crystal's have r²SCAN's shift from spin–orbit coupling, which nothing else has, and a glass's lie in the tails of its bands. No energy has vibrations or temperature.", "known_errors": "Against 10 measured activation energies of H₂'s reaction with dangling bonds and of the H's loss, with zero-point terms, HSE06 was 0.35 eV off on average (16% of their size). That missed our marks, but beat predicting no change between like cases. The others' mean misses were: HISS 0.36 eV (17%), r²SCAN 0.39 eV (18%). At the Si and Ge of a channel, its barriers counted from H₂ in the gas were on average 0.33 eV too low (21%), and its energies to free an H atom 0.48 eV too high (18%). Some of the measured barriers count from H₂ dissolved in the oxide, which could move that first error by 0.1 eV (6%) either way. Those are all in Si, SiGe, SiC or SiO₂, and no other material's, passivant's or step's energy was checked. r²SCAN's anharmonic X–H stretches were on average 2.6% from 12 measured ones, some of them on free surfaces. That failed our check, as it did no better between like cases than predicting no change. Against 10 measured levels of dangling bonds at Si and SiC under SiO₂, HSE06 was 0.58 eV off on average (28% of the gap). That failed our check, as it did no better between like cases than predicting no change. On Si its +1/0 levels were on average 0.31 eV too low (28%), and its 0/−1 levels 0.13 eV too high (12%). On SiC those of a C adatom over a second-layer C, which may not be the measured centre, were 2.01 eV too high (62%). Against 46 measured levels of main-group defects in bulk crystals, placed in the middle of such stacks' channels, HSE06 gave a value for 43, and was 0.13 eV off on average (7% of the gap). That missed our marks, but beat predicting no change between like cases. Against 24 measured levels of transition metals placed likewise, HSE06 was 0.18 eV off on average (13% of the gap). That passed our check. Against 9 measured levels in insulators, which are less surely assigned, HSE06 gave a value for 7, and was 0.54 eV off on average (8% of the insulator's calculated gap), mostly too low. That missed our marks, but beat predicting no change between like cases. Against 36 measured valence offsets at insulators, HSE06 was 0.73 eV off on average (36% of their size), mostly too low. That missed our marks, but beat predicting no change between like cases. HSE06's isotropic hyperfine couplings were a median of 22% from 9 measured ones. That missed our marks, but beat predicting no change between like cases. This stack's HSE06 barrier for holes from MoS₂ into amorphous Al₂O₃, as a mean over its interfaces, is 2.48 eV (75%) under one laboratory's measurement, which was probably on sapphire. A 4×4 k-mesh moved r²SCAN's formation energies of seven defects by up to 0.03 eV (about 1%) in a stack on Si that is 12 Å wide, and a Si vacancy's by 0.18 eV (about 5%) in one of 11 Å. The search for forms had one round unless the method says two, and it can miss a lower one, above all in a glass. After one round, a harder search put some charge over 0.1 eV lower in r²SCAN in 18 of 70 random defects, by 0.55 eV on average (19% of those formation energies) and up to 1.3. After two, a third round did so in 8 of 50 others, by 0.47 eV on average (23% of those formation energies) and up to 1.0. A state with fewer than two unpaired electrons had our DFT code's light search for lower electronic states, and its standard one lowered none of 180 such states. In 139 defects, VASP's r²SCAN levels on the same structures differed by 0.02 eV on average (0.8% of the first layer's HSE06 gap). In 73 cases drawn at random, a wider search from another seed found a passivated form over 0.1 eV lower in r²SCAN for 21, by up to 3.44 eV (74% of its binding energy). In 69 cases, VASP's r²SCAN binding energy on the same structures differed by 0.03 eV on average (0.5%).", "notes": ["Bare: In HSE06's charge +2 the stack has rebonded well beyond the defect, and an atom over 5 Å away has moved by over 1 Å. Its energy and levels include that rearrangement.", "Bare: In HSE06's charge +2 the whole sheet has slid along the film, as only so small a cell allows. That is in its energy.", "Bare: No vacancy was annealed. An ionic glass can close up around an ionised one, so charge +2 may reach lower forms, which would raise its levels. In two bulk cells of amorphous IGZO, anneals gained 0.5 to 0.9 eV, though much of that may have been the glass's own ageing.", "Bare: The defect may have further levels in its own layer's wider gap, since a charge whose orbital lies in the bands of monolayer MoS₂ can't be kept on it here.", "Bare: At a level outside the gap of monolayer MoS₂, one of the two charges would in time give its carrier to those bands. It stays at the defect here, since this thin cell's gap is wider or its own atoms hold it.", "With the passivant: In HSE06 these atoms have left their sites in the clean stack, by up to 2.5 Å: in charge +3, N212, Al90 and O117; in charge +2, +1 and 0, Al90. The energies and levels of such a charge include that rearrangement.", "With the passivant: The defect may have further levels in its own layer's wider gap, since a charge whose orbital lies in the bands of monolayer MoS₂ can't be kept on it here.", "With the passivant: A level within about 1 eV of an edge of amorphous Al₂O₃ may be that of a carrier which the glass traps by itself, beside the defect.", "With the passivant: In charge +3 it lies 2.8 Å into the amorphous Al₂O₃ from interface 1, monolayer MoS₂ under amorphous Al₂O₃.", "Bare: In a separate study, in a cell of twice the area, charge +1 didn't stay at the defect or gave no result, so it may be bound only by the small cell.", "Bare: In HSE06's charge +2 the atoms that have moved or rebonded reach nearly or right across the cell, so that form may need its own periodic images. "], "conventions": "Edges, levels and orbitals count from each functional's own valence edge of monolayer MoS₂, where that layer comes nearest to the bare defect. A built-in field makes that edge vary with depth, which moves any energy that changes the charge. A binding energy is what it takes to remove the passivant, and a reaction energy is negative where passivation gives energy off. An energy at an edge or at mid-gap has the Fermi level there in monolayer MoS₂, and each defect in its lowest held charge. Atoms keep their numbers in the clean stack, added ones follow those, and z runs across the layers. Each near atom is at its periodic image nearest the defect, so a bond may cross the cell's edge. An IAO charge is an atom's charge in our DFT code's intrinsic atomic orbitals.", "band_edges_eV": {"HSE06": {"monolayer MoS₂": {"valence": 0.0, "conduction": 2.12}, "amorphous Al₂O₃": {"valence": -0.61, "conduction": 4.83}}, "HISS": {"monolayer MoS₂": {"valence": 0.0, "conduction": 2.14}, "amorphous Al₂O₃": {"valence": -1.13, "conduction": 5.38}}, "TASK": {"monolayer MoS₂": {"valence": 0.0, "conduction": 1.76}, "amorphous Al₂O₃": {"valence": -0.1, "conduction": 6.02}}, "r²SCAN": {"monolayer MoS₂": {"valence": 0.0, "conduction": 1.73}, "amorphous Al₂O₃": {"valence": -0.09, "conduction": 4.21}}}, "reaction_energy_at_mid-gap_eV": {"exchanging atoms with N₂ molecules and O₂ molecules": {"HSE06": 9.3, "HISS": 9.77, "r²SCAN": 9.21}}, "effect on the gap of monolayer MoS₂": {"bare, it has the charge +2 across the gap, as a fixed charge or an ionised donor; with the passivant, it has a deep level in the gap, though the search didn't reach charge +5, which may be lower": ["HSE06", "HISS", "TASK", "r²SCAN"]}, "lowest_held_charges_as_the_Fermi_level_rises_through_that_gap": {"bare": {"HSE06": ["+2"], "HISS": ["+2"], "TASK": ["+2"], "r²SCAN": ["+2"]}, "passivated": {"HSE06": ["+3", "+1", "0"], "HISS": ["+3", "+1", "0"], "TASK": ["+3", "+1", "0"], "r²SCAN": ["+3", "+2", "+1", "0"]}}, "charge_transition_levels_eV": {"bare": {"+2/+1, which are never the lowest together in HSE06": {"HSE06": 3.46, "HISS": 3.73, "TASK": 4.23, "r²SCAN": 3.17}, "+2/0": {"HSE06": 2.83, "HISS": 3.09, "TASK": 3.13, "r²SCAN": 2.54}, "+1/0, which are never the lowest together in HSE06": {"HSE06": 2.21, "HISS": 2.46, "TASK": 2.03, "r²SCAN": 1.91}}, "passivated": {"+3/+2, which are never the lowest together in HSE06": {"r²SCAN": 0.05}, "+3/+1": {"r²SCAN": 0.07}, "+2/+1, which are never the lowest together in HSE06": {"HSE06": 0.24, "HISS": 0.41, "TASK": 0.02, "r²SCAN": 0.1}, "+1/0": {"HSE06": 1.32, "HISS": 1.59, "TASK": 1.11, "r²SCAN": 1.04}}}, "agreement_of_the_functionals": {"all_give_the_reaction_with_the_elements_one_sign": true}, "bare_at_mid-gap_in_HSE06": [{"charge": "+2", "net_spin_moment_mu_B": 0, "atoms": [{"atom": "Al82", "bonds_angstrom": {"O136": 1.697, "O154": 1.739, "O137": 1.815, "O124": 1.823}, "bond_angles_degrees": [93.6, 97.8, 98.9, 111.6, 118.7, 125.4], "iao_charge": 1.35, "iao_charge_in_the_clean_stack": 1.33}, {"atom": "Al90", "bonds_angstrom": {"O152": 1.706, "O115": 1.745, "O146": 1.827, "O144": 1.96}, "bond_angles_degrees": [92.1, 99.8, 103.9, 112.3, 118.1, 126.2], "iao_charge": 1.38, "iao_charge_in_the_clean_stack": 1.35}, {"atom": "Al88", "bonds_angstrom": {"O140": 1.756, "O127": 1.781, "O167": 1.822, "O124": 1.823}, "bond_angles_degrees": [85.1, 96.6, 103.4, 104.5, 123.6, 147.0], "iao_charge": 1.39, "iao_charge_in_the_clean_stack": 1.33}, {"atom": "Al50", "bonds_angstrom": {"O172": 1.75, "O186": 1.755, "O196": 1.806, "O155": 1.819}, "bond_angles_degrees": [87.7, 100.3, 102.9, 105.6, 116.5, 133.3], "iao_charge": 1.35, "iao_charge_in_the_clean_stack": 1.32}, {"atom": "O120", "bonds_angstrom": {"Al73": 1.744, "Al83": 1.756, "Al80": 2.284}, "bond_angles_degrees": [106.8, 113.0, 125.3], "iao_charge": -0.88, "iao_charge_in_the_clean_stack": -0.86}, {"atom": "Al73", "bonds_angstrom": {"O139": 1.74, "O120": 1.744, "O111": 1.794, "O177": 1.798}, "bond_angles_degrees": [92.3, 99.3, 102.5, 107.8, 119.0, 132.8], "iao_charge": 1.32, "iao_charge_in_the_clean_stack": 1.29}, {"atom": "O144", "bonds_angstrom": {"Al70": 1.831, "Al83": 1.845, "Al90": 1.96}, "bond_angles_degrees": [104.6, 118.5, 136.7], "iao_charge": -0.88, "iao_charge_in_the_clean_stack": -0.91}, {"atom": "O190", "bonds_angstrom": {"Al103": 1.781, "Al97": 1.807, "Al80": 1.914}, "bond_angles_degrees": [93.1, 120.6, 143.6], "iao_charge": -0.9, "iao_charge_in_the_clean_stack": -0.88}], "distances_across_the_defect_angstrom": {"Al82–Al88": 3.23, "Al90–Al88": 4.6, "Al82–Al90": 4.98}, "new_bonds_angstrom": {"Al49–O129": 2.12, "Al58–O141": 2.05, "Al82–O137": 1.81, "Al90–O144": 1.96, "Al99–O135": 1.95}, "broken_bonds_angstrom": {"Al50–O120": 2.59, "Al73–O144": 3.42, "Al73–O190": 2.57, "Al108–O135": 2.5}, "largest_move_of_a_host_atom_angstrom": {"within 5 Å": 1.69, "beyond": 1.7}, "included_correction_for_periodic_images_eV": 0.44}], "passivated_in_HSE06": [{"charge": "+3", "net_spin_moment_mu_B": 1, "atoms": [{"atom": "N211", "bonds_angstrom": {"Al88": 1.784, "Al102": 1.797, "Al82": 1.81}, "bond_angles_degrees": [98.1, 123.3, 124.6], "iao_charge": -1.15}, {"atom": "N212", "bonds_angstrom": {"O117": 1.403, "Al59": 1.842, "Al83": 1.963}, "bond_angles_degrees": [69.9, 107.8, 155.6]}, {"atom": "Al82", "bonds_angstrom": {"O136": 1.716, "O154": 1.785, "N211": 1.81, "O137": 1.879}, "bond_angles_degrees": [86.7, 95.4, 107.7, 112.2, 118.7, 124.8], "iao_charge": 1.27, "iao_charge_in_the_clean_stack": 1.33}, {"atom": "Al90", "bonds_angstrom": {"O152": 1.682, "O146": 1.813, "O144": 1.821, "O117": 1.828}, "bond_angles_degrees": [90.2, 99.4, 99.6, 105.0, 116.3, 137.4], "iao_charge": 1.39, "iao_charge_in_the_clean_stack": 1.35}, {"atom": "Al88", "bonds_angstrom": {"N211": 1.784, "O127": 1.806, "O140": 1.825, "O167": 1.872}, "bond_angles_degrees": [84.4, 92.0, 107.2, 107.3, 116.3, 149.0], "iao_charge": 1.28, "iao_charge_in_the_clean_stack": 1.33}, {"atom": "Al50", "bonds_angstrom": {"O172": 1.759, "O186": 1.77, "O155": 1.836, "O196": 1.845}, "bond_angles_degrees": [85.4, 99.4, 100.3, 109.0, 116.9, 131.8], "iao_charge": 1.36, "iao_charge_in_the_clean_stack": 1.32}, {"atom": "O120", "bonds_angstrom": {"Al73": 1.742, "Al83": 1.773, "Al80": 2.22}, "bond_angles_degrees": [98.6, 110.7, 113.4], "iao_charge": -0.87, "iao_charge_in_the_clean_stack": -0.86}, {"atom": "Al73", "bonds_angstrom": {"O139": 1.738, "O120": 1.742, "O111": 1.776, "O177": 1.802}, "bond_angles_degrees": [93.8, 102.8, 104.6, 110.5, 120.0, 123.9], "iao_charge": 1.34, "iao_charge_in_the_clean_stack": 1.29}], "distances_across_the_defect_angstrom": {"Al82–Al88": 3.16, "Al90–Al88": 5.01, "Al82–Al90": 5.48}, "new_bonds_angstrom": {"Al49–O129": 1.81, "Al58–O141": 1.98, "Al59–N212": 1.84, "Al75–O133": 1.8, "Al82–O137": 1.88, "Al82–N211": 1.81, "Al83–O126": 1.95, "Al83–N212": 1.96, "Al88–N211": 1.78, "Al90–O117": 1.83, "Al90–O144": 1.82, "Al99–O135": 1.95, "Al102–N211": 1.8, "O117–N212": 1.4}, "broken_bonds_angstrom": {"Al50–O120": 2.38, "Al73–O144": 3.64, "Al73–O190": 2.73, "Al75–O117": 3.79, "Al78–O145": 2.54, "Al83–O117": 2.74, "Al87–O129": 2.91, "Al100–O112": 2.66, "Al102–O137": 2.68, "Al108–O135": 2.9}, "largest_move_of_a_host_atom_angstrom": {"within 5 Å": 1.8, "beyond": 0.82}, "hirshfeld_spins": {"N212": 0.66, "O117": 0.2}, "hyperfine_couplings_MHz": [{"atom": "N212", "isotope": "N-14", "isotropic": 32.7, "principal_values": [-7.6, -6.5, 112.2]}, {"atom": "O117", "isotope": "O-17", "isotropic": -29.4, "principal_values": [-102.1, 5.4, 8.5]}, {"atom": "Al59", "isotope": "Al-27", "isotropic": -21.1, "principal_values": [-24.6, -21.5, -17.2]}, {"atom": "Al83", "isotope": "Al-27", "isotropic": -17.4, "principal_values": [-18.3, -18.0, -15.9]}], "localised_orbitals": [{"eV": -0.92, "spin": "down", "filling": 1.0, "share_on_the_near_atoms": 0.54, "largest_shares": {"N211": 0.44}}, {"eV": -0.92, "spin": "up", "filling": 1.0, "share_on_the_near_atoms": 0.54, "largest_shares": {"N211": 0.44}}, {"eV": 1.8, "spin": "down", "filling": 0.0, "share_on_the_near_atoms": 0.94, "largest_shares": {"N212": 0.63, "O117": 0.18}}], "included_correction_for_periodic_images_eV": 1.1}, {"charge": "+2", "net_spin_moment_mu_B": 2, "atoms": [{"atom": "N211", "bonds_angstrom": {"Al82": 1.897, "Al102": 1.903, "Al88": 1.913}, "bond_angles_degrees": [96.6, 124.9, 128.6], "iao_charge": -0.74}, {"atom": "N212", "bonds_angstrom": {"Al90": 1.834, "Al59": 1.945, "Al60": 1.969}, "bond_angles_degrees": [91.5, 107.1, 161.2], "iao_charge": -0.76}, {"atom": "Al82", "bonds_angstrom": {"O136": 1.699, "O154": 1.746, "O137": 1.842, "N211": 1.897}, "bond_angles_degrees": [91.4, 98.9, 101.3, 107.6, 123.1, 124.4], "iao_charge": 1.3, "iao_charge_in_the_clean_stack": 1.33}, {"atom": "Al90", "bonds_angstrom": {"O152": 1.705, "O146": 1.819, "N212": 1.834, "O144": 1.881}, "bond_angles_degrees": [96.0, 98.5, 106.8, 114.8, 116.5, 121.2], "iao_charge": 1.31, "iao_charge_in_the_clean_stack": 1.35}, {"atom": "Al88", "bonds_angstrom": {"O127": 1.703, "O140": 1.785, "O167": 1.88, "N211": 1.913}, "bond_angles_degrees": [98.1, 99.7, 103.3, 104.1, 116.7, 136.1], "iao_charge": 1.3, "iao_charge_in_the_clean_stack": 1.33}, {"atom": "Al50", "bonds_angstrom": {"O172": 1.767, "O186": 1.778, "O196": 1.82, "O155": 1.845}, "bond_angles_degrees": [85.3, 97.9, 100.6, 105.9, 116.2, 136.0], "iao_charge": 1.34, "iao_charge_in_the_clean_stack": 1.32}, {"atom": "O120", "bonds_angstrom": {"Al73": 1.738, "Al83": 1.751}, "bond_angles_degrees": [111.6], "iao_charge": -0.88, "iao_charge_in_the_clean_stack": -0.86}, {"atom": "Al52", "bonds_angstrom": {"O159": 1.767, "O193": 1.788, "O167": 1.804, "O163": 1.845}, "bond_angles_degrees": [99.8, 104.8, 106.3, 112.7, 113.6, 119.1], "iao_charge": 1.37, "iao_charge_in_the_clean_stack": 1.33}], "distances_across_the_defect_angstrom": {"Al82–Al88": 3.38, "Al90–Al88": 4.65, "Al82–Al90": 5.22}, "new_bonds_angstrom": {"Al49–O129": 1.92, "Al58–O141": 1.99, "Al59–N212": 1.95, "Al60–N212": 1.97, "Al65–O159": 2.09, "Al82–O137": 1.84, "Al82–N211": 1.9, "Al88–N211": 1.91, "Al90–O144": 1.88, "Al90–N212": 1.83, "Al99–O135": 1.94, "Al102–N211": 1.9}, "broken_bonds_angstrom": {"Al50–O120": 2.37, "Al52–O127": 3.09, "Al73–O144": 3.4, "Al73–O190": 2.82, "Al76–O159": 2.57, "Al87–O129": 2.59, "Al108–O135": 2.61}, "largest_move_of_a_host_atom_angstrom": {"within 5 Å": 1.97, "beyond": 0.66}, "hyperfine_couplings_MHz": [{"atom": "N211", "isotope": "N-14", "isotropic": 14.7, "principal_values": [-5.0, -4.8, 54.0]}, {"atom": "N212", "isotope": "N-14", "isotropic": 11.1, "principal_values": [-9.0, -8.4, 50.7]}, {"atom": "Al90", "isotope": "Al-27", "isotropic": -19.4, "principal_values": [-20.5, -19.2, -18.5]}, {"atom": "Al88", "isotope": "Al-27", "isotropic": -16.2, "principal_values": [-17.2, -16.6, -14.8]}], "localised_orbitals": [{"eV": -1.72, "spin": "up", "filling": 1.0, "share_on_the_near_atoms": 0.53, "largest_shares": {"N212": 0.29, "O117": 0.07}}, {"eV": -1.35, "spin": "down", "filling": 1.0, "share_on_the_near_atoms": 0.76, "largest_shares": {"N212": 0.46}}, {"eV": 0.81, "spin": "down", "filling": 0.0, "share_on_the_near_atoms": 0.89, "largest_shares": {"N211": 0.72}}, {"eV": 2.21, "spin": "down", "filling": 0.0, "share_on_the_near_atoms": 0.93}], "included_correction_for_periodic_images_eV": 0.52}, {"charge": "+1", "net_spin_moment_mu_B": 1, "atoms": [{"atom": "N211", "bonds_angstrom": {"Al88": 1.777, "Al82": 1.803, "Al102": 1.806}, "bond_angles_degrees": [98.6, 120.2, 121.9], "iao_charge": -1.16}, {"atom": "N212", "bonds_angstrom": {"Al90": 1.834, "Al59": 1.923, "Al60": 1.954}, "bond_angles_degrees": [92.6, 108.7, 158.1]}, {"atom": "Al82", "bonds_angstrom": {"O136": 1.718, "O154": 1.777, "N211": 1.803, "O137": 1.874}, "bond_angles_degrees": [88.2, 94.9, 106.1, 114.7, 116.0, 125.1], "iao_charge": 1.27, "iao_charge_in_the_clean_stack": 1.33}, {"atom": "Al90", "bonds_angstrom": {"O152": 1.705, "O146": 1.833, "N212": 1.834, "O144": 1.904}, "bond_angles_degrees": [94.0, 97.4, 104.5, 111.7, 118.2, 126.3], "iao_charge": 1.31, "iao_charge_in_the_clean_stack": 1.35}, {"atom": "Al88", "bonds_angstrom": {"O140": 1.777, "N211": 1.777, "O127": 1.839, "O167": 1.886}, "bond_angles_degrees": [83.0, 93.4, 107.4, 111.5, 115.3, 143.9], "iao_charge": 1.28, "iao_charge_in_the_clean_stack": 1.33}, {"atom": "Al50", "bonds_angstrom": {"O172": 1.756, "O186": 1.769, "O196": 1.806, "O155": 1.825}, "bond_angles_degrees": [86.5, 98.3, 101.1, 107.0, 115.6, 134.8], "iao_charge": 1.34, "iao_charge_in_the_clean_stack": 1.32}, {"atom": "O120", "bonds_angstrom": {"Al73": 1.752, "Al83": 1.757}, "bond_angles_degrees": [111.6], "iao_charge": -0.87, "iao_charge_in_the_clean_stack": -0.86}, {"atom": "Al52", "bonds_angstrom": {"O159": 1.777, "O167": 1.786, "O193": 1.789, "O127": 1.842}, "bond_angles_degrees": [85.7, 95.4, 103.3, 107.9, 112.4, 141.9], "iao_charge": 1.36, "iao_charge_in_the_clean_stack": 1.33}], "distances_across_the_defect_angstrom": {"Al82–Al88": 3.1, "Al90–Al88": 4.65, "Al82–Al90": 5.11}, "new_bonds_angstrom": {"Al49–O129": 2.03, "Al58–O141": 2.05, "Al59–N212": 1.92, "Al60–N212": 1.95, "Al82–O137": 1.87, "Al82–N211": 1.8, "Al88–N211": 1.78, "Al90–O144": 1.9, "Al90–N212": 1.83, "Al99–O135": 1.97, "Al102–N211": 1.81}, "broken_bonds_angstrom": {"Al50–O120": 2.47, "Al52–O163": 2.81, "Al73–O144": 3.38, "Al73–O190": 2.45, "Al102–O137": 2.61, "Al108–O135": 2.57}, "largest_move_of_a_host_atom_angstrom": {"within 5 Å": 1.38, "beyond": 0.6}, "hyperfine_couplings_MHz": [{"atom": "N212", "isotope": "N-14", "isotropic": 21.6, "principal_values": [-18.4, -17.6, 100.8]}, {"atom": "Al90", "isotope": "Al-27", "isotropic": -38.4, "principal_values": [-40.6, -38.1, -36.6]}, {"atom": "Al59", "isotope": "Al-27", "isotropic": -30.0, "principal_values": [-31.5, -30.5, -28.0]}, {"atom": "Al60", "isotope": "Al-27", "isotropic": -25.7, "principal_values": [-27.2, -25.4, -24.4]}], "localised_orbitals": [{"eV": -1.13, "spin": "up", "filling": 1.0, "share_on_the_near_atoms": 0.86, "largest_shares": {"N212": 0.45}}, {"eV": -0.79, "spin": "down", "filling": 1.0, "share_on_the_near_atoms": 0.91, "largest_shares": {"N212": 0.52, "O152": 0.1}}, {"eV": -0.39, "spin": "up", "filling": 1.0, "share_on_the_near_atoms": 0.4}, {"eV": -0.39, "spin": "down", "filling": 1.0, "share_on_the_near_atoms": 0.4}], "included_correction_for_periodic_images_eV": 0.1, "near_atoms_angstrom": {"O140": [1.1, 0.96, 1.35], "Al88": [1.89, 0.76, -0.23], "O154": [-0.3, -1.63, 1.25], "Al60": [-0.29, -0.03, 2.05], "Al82": [0.5, -2.01, -0.29], "N211": [1.87, -0.93, -0.76], "N212": [-1.74, 0.97, 1.21], "O127": [1.53, 2.49, -0.75], "O136": [-0.44, -2.94, -1.38], "Al90": [-2.58, 2.06, -0.01], "O152": [-1.46, 3.02, -0.87], "H205": [-3.09, 0.42, -1.76], "O146": [-3.46, 0.74, -0.93], "O137": [1.28, -3.49, 0.55], "O195": [-1.6, -0.2, 3.42], "Al102": [3.24, -2.06, -0.42], "O167": [3.68, 1.36], "Al59": [-2.9, 0.76, 2.73], "Al52": [3.18, 3.07, -0.19], "O118": [-4.24, -0.2, 1.68], "O159": [3.1, 3.34, 1.57], "O117": [-2.62, 2.46, 3.23], "O144": [-4.14, 2.67, 0.88], "O109": [4.88, -1.38, -0.65], "Al83": [-3.55, 3.63, 2.33], "O193": [3.15, 4.6, -1.12], "O196": [-3.05, -4.56, 4.55], "O120": [-4.82, 4.6, 3.05], "Al73": [-6.29, 3.68, 3.28], "O155": [-5.88, -4.11, 3.96], "Al50": [-4.73, -4.98, 5.08], "O186": [-4.98, -3.65, 6.21], "O172": [-4.86, 4.62, 6.15]}}, {"charge": "0", "net_spin_moment_mu_B": 0, "atoms": [{"atom": "N211", "bonds_angstrom": {"Al82": 1.809, "Al102": 1.82, "Al88": 1.828}, "bond_angles_degrees": [93.7, 123.7, 128.8], "iao_charge": -1.16}, {"atom": "N212", "bonds_angstrom": {"Al59": 1.779, "Al60": 1.786, "Al90": 1.814}, "bond_angles_degrees": [112.3, 115.4, 128.5], "iao_charge": -1.17}, {"atom": "Al82", "bonds_angstrom": {"O136": 1.717, "O154": 1.761, "N211": 1.809, "O137": 1.89}, "bond_angles_degrees": [87.6, 93.7, 107.7, 112.5, 113.5, 129.6], "iao_charge": 1.25, "iao_charge_in_the_clean_stack": 1.33}, {"atom": "Al90", "bonds_angstrom": {"O152": 1.717, "N212": 1.814, "O146": 1.843, "O144": 1.923}, "bond_angles_degrees": [96.3, 106.1, 109.8, 110.2, 110.8, 120.8], "iao_charge": 1.3, "iao_charge_in_the_clean_stack": 1.35}, {"atom": "Al88", "bonds_angstrom": {"O127": 1.768, "N211": 1.828, "O140": 1.83, "O167": 1.889}, "bond_angles_degrees": [93.9, 95.5, 105.3, 106.0, 115.9, 140.5], "iao_charge": 1.26, "iao_charge_in_the_clean_stack": 1.33}, {"atom": "Al50", "bonds_angstrom": {"O172": 1.757, "O186": 1.762, "O196": 1.812, "O155": 1.824}, "bond_angles_degrees": [86.6, 99.5, 100.8, 106.2, 115.9, 135.1], "iao_charge": 1.34, "iao_charge_in_the_clean_stack": 1.32}, {"atom": "O120", "bonds_angstrom": {"Al73": 1.745, "Al83": 1.764}, "bond_angles_degrees": [108.5], "iao_charge": -0.88, "iao_charge_in_the_clean_stack": -0.86}, {"atom": "Al52", "bonds_angstrom": {"O159": 1.769, "O167": 1.79, "O193": 1.79, "O163": 1.835}, "bond_angles_degrees": [100.8, 106.6, 111.2, 111.3, 112.7, 113.6], "iao_charge": 1.36, "iao_charge_in_the_clean_stack": 1.33}], "distances_across_the_defect_angstrom": {"Al82–Al88": 3.21, "Al90–Al88": 4.59, "Al82–Al90": 4.93}, "new_bonds_angstrom": {"Al49–O129": 2.05, "Al56–O195": 2.04, "Al58–O141": 2.05, "Al59–N212": 1.78, "Al60–N212": 1.79, "Al65–O159": 2.02, "Al67–O173": 2.25, "Al75–O133": 1.94, "Al82–O137": 1.89, "Al82–N211": 1.81, "Al88–N211": 1.83, "Al90–O144": 1.92, "Al90–N212": 1.81, "Al99–O135": 2.0, "Al100–O195": 2.14, "Al102–N211": 1.82}, "broken_bonds_angstrom": {"Al50–O120": 2.48, "Al52–O127": 3.02, "Al59–O118": 3.09, "Al60–O195": 3.35, "Al73–O144": 3.3, "Al73–O190": 2.55, "Al76–O159": 2.67, "Al107–O128": 2.48}, "largest_move_of_a_host_atom_angstrom": {"within 5 Å": 1.38, "beyond": 0.67}, "localised_orbitals": [{"eV": -0.03, "spin": "both", "filling": 1.0, "share_on_the_near_atoms": 0.45, "largest_shares": {"N211": 0.36}}, {"eV": 0.17, "spin": "both", "filling": 1.0, "share_on_the_near_atoms": 0.37, "largest_shares": {"N211": 0.3}}, {"eV": 0.55, "spin": "both", "filling": 1.0, "share_on_the_near_atoms": 0.95}], "included_correction_for_periodic_images_eV": -0.01}], "higher_forms_with_the_passivant": {"charge +3": {"HSE06": [{"eV_higher": 0.05, "net_spin_moment_mu_B": 1, "new_bonds_angstrom": {"Al49–O129": 1.81, "Al58–O141": 1.97, "Al59–N212": 1.85, "Al75–O133": 1.8, "Al82–O137": 1.88, "Al82–N211": 1.81, "Al83–O126": 1.95, "Al88–N211": 1.78, "Al90–O144": 1.84, "Al90–N212": 1.88, "Al99–O135": 1.95, "Al102–N211": 1.8, "O117–N212": 1.38}, "broken_bonds_angstrom": {"Al50–O120": 2.41, "Al73–O144": 3.64, "Al73–O190": 2.76, "Al75–O117": 3.43, "Al78–O145": 2.58, "Al87–O129": 2.89, "Al100–O112": 2.66, "Al102–O137": 2.68, "Al108–O135": 2.9}}], "r²SCAN": [{"eV_higher": 0.26, "net_spin_moment_mu_B": 1, "new_bonds_angstrom": {"Al49–O129": 1.89, "Al58–O141": 2.0, "Al59–N212": 1.88, "Al60–N212": 2.16, "Al75–O133": 1.84, "Al82–O137": 1.86, "Al82–N211": 1.87, "Al88–N211": 1.85, "Al90–O144": 1.9, "Al90–N212": 1.86, "Al99–O135": 1.98, "Al102–N211": 1.86, "O117–N212": 1.64}, "broken_bonds_angstrom": {"Al50–O120": 2.64, "Al73–O144": 3.54, "Al73–O190": 2.77, "Al75–O117": 2.75, "Al80–O120": 2.56, "Al87–O129": 2.92, "Al100–O112": 2.62, "Al102–O137": 2.65, "Al108–O135": 2.79}}, {"eV_higher": 0.31, "net_spin_moment_mu_B": 1, "new_bonds_angstrom": {"Al49–O129": 1.82, "Al58–O141": 1.99, "Al59–N212": 1.89, "Al75–O112": 2.28, "Al75–O133": 1.82, "Al82–O137": 1.85, "Al82–N211": 1.86, "Al83–O126": 2.01, "Al87–N212": 2.3, "Al88–N211": 1.83, "Al90–O144": 1.84, "Al90–N212": 1.88, "Al99–O135": 1.94, "Al102–N211": 1.84, "O117–N212": 1.61}, "broken_bonds_angstrom": {"Al73–O144": 3.63, "Al73–O190": 2.79, "Al75–O117": 3.48, "Al78–O145": 2.55, "Al87–O129": 3.25, "Al100–O112": 2.7, "Al102–O137": 2.7, "Al108–O135": 3.06}}, {"eV_higher": 0.37, "net_spin_moment_mu_B": 1, "new_bonds_angstrom": {"Al49–O129": 1.87, "Al58–O141": 1.93, "Al59–N212": 1.88, "Al60–N212": 2.18, "Al75–O133": 1.84, "Al82–O137": 1.87, "Al82–N211": 1.88, "Al88–N211": 1.88, "Al90–O144": 1.87, "Al90–N212": 1.86, "Al94–O171": 2.23, "Al99–O135": 1.99, "Al102–N211": 1.87, "O117–N212": 1.64}, "broken_bonds_angstrom": {"Al50–O120": 2.59, "Al52–O127": 2.89, "Al73–O144": 3.53, "Al73–O190": 2.93, "Al75–O117": 2.78, "Al78–O145": 2.52, "Al80–O120": 2.75, "Al87–O129": 2.96, "Al100–O112": 2.64, "Al102–O137": 2.63, "Al108–O135": 2.78}}, {"eV_higher": 0.44, "net_spin_moment_mu_B": 1, "new_bonds_angstrom": {"Al49–O129": 1.81, "Al58–O141": 1.98, "Al59–N212": 1.87, "Al60–N212": 1.92, "Al75–O133": 1.82, "Al82–O137": 1.89, "Al82–N211": 1.82, "Al83–O126": 1.99, "Al88–N211": 1.8, "Al90–O117": 1.85, "Al90–O144": 1.83, "Al99–O135": 1.96, "Al102–N211": 1.8, "O195–N212": 1.38}, "broken_bonds_angstrom": {"Al50–O120": 2.55, "Al59–O195": 2.43, "Al60–O195": 2.72, "Al73–O144": 3.7, "Al73–O190": 2.77, "Al75–O117": 3.88, "Al87–O129": 3.01, "Al100–O112": 2.67, "Al102–O137": 2.7, "Al108–O135": 2.97}}, {"eV_higher": 0.47, "net_spin_moment_mu_B": 1, "new_bonds_angstrom": {"Al49–O129": 1.8, "Al58–O141": 1.91, "Al60–N212": 2.01, "Al75–O133": 1.82, "Al82–O137": 1.9, "Al82–N211": 1.82, "Al83–O126": 1.8, "Al88–N211": 1.79, "Al90–O117": 1.94, "Al90–O144": 1.93, "Al90–N212": 1.95, "Al94–O171": 2.18, "Al99–O135": 1.97, "Al102–N211": 1.8, "O117–N212": 1.47}, "broken_bonds_angstrom": {"Al50–O120": 2.58, "Al73–O144": 3.53, "Al73–O190": 2.98, "Al75–O117": 3.43, "Al78–O145": 2.66, "Al80–O120": 2.67, "Al80–O126": 2.54, "Al83–O117": 2.94, "Al87–O129": 2.96, "Al100–O112": 2.66, "Al102–O137": 2.68, "Al108–O135": 2.93}}]}, "charge +2": {"HSE06": [{"eV_higher": 0.05, "net_spin_moment_mu_B": 0, "new_bonds_angstrom": {"Al49–O129": 1.88, "Al58–O141": 2.0, "Al59–N212": 1.87, "Al60–N212": 2.18, "Al75–O133": 1.83, "Al82–O137": 1.9, "Al82–N211": 1.81, "Al88–N211": 1.78, "Al90–O144": 1.9, "Al90–N212": 1.85, "Al99–O135": 2.0, "Al102–N211": 1.8, "O117–N212": 1.59}, "broken_bonds_angstrom": {"Al50–O120": 2.61, "Al73–O144": 3.51, "Al73–O190": 2.72, "Al75–O117": 2.74, "Al80–O120": 2.59, "Al87–O129": 2.81, "Al100–O112": 2.58, "Al102–O137": 2.67, "Al108–O135": 2.79}}], "r²SCAN": [{"eV_higher": 0.29, "net_spin_moment_mu_B": 0, "new_bonds_angstrom": {"Al49–O129": 1.88, "Al58–O141": 2.0, "Al59–N212": 1.87, "Al60–N212": 2.17, "Al75–O133": 1.84, "Al82–O137": 1.9, "Al82–N211": 1.82, "Al88–N211": 1.79, "Al90–O144": 1.9, "Al90–N212": 1.86, "Al99–O135": 2.0, "Al102–N211": 1.8, "O117–N212": 1.64}, "broken_bonds_angstrom": {"Al50–O120": 2.6, "Al73–O144": 3.52, "Al73–O190": 2.75, "Al75–O117": 2.72, "Al80–O120": 2.56, "Al87–O129": 2.85, "Al100–O112": 2.59, "Al102–O137": 2.68, "Al108–O135": 2.8}}, {"eV_higher": 0.38, "net_spin_moment_mu_B": 0, "new_bonds_angstrom": {"Al49–O129": 1.81, "Al58–O141": 1.99, "Al59–N212": 1.89, "Al75–O133": 1.82, "Al82–O137": 1.88, "Al82–N211": 1.82, "Al83–O126": 2.01, "Al87–N212": 2.33, "Al88–N211": 1.79, "Al90–O144": 1.84, "Al90–N212": 1.88, "Al99–O135": 1.96, "Al102–N211": 1.8, "O117–N212": 1.61}, "broken_bonds_angstrom": {"Al73–O144": 3.62, "Al73–O190": 2.78, "Al75–O117": 3.47, "Al78–O145": 2.52, "Al87–O129": 3.22, "Al100–O112": 2.69, "Al102–O137": 2.72, "Al108–O135": 3.06}}, {"eV_higher": 0.79, "net_spin_moment_mu_B": 0, "new_bonds_angstrom": {"Al49–O129": 1.9, "Al58–O141": 2.02, "Al59–N212": 1.92, "Al60–N212": 1.99, "Al82–O137": 1.89, "Al82–N211": 1.83, "Al88–N211": 1.84, "Al90–O144": 1.89, "Al90–N212": 1.84, "Al99–O135": 1.98, "Al102–N211": 1.82}, "broken_bonds_angstrom": {"Al50–O120": 2.41, "Al52–O127": 2.95, "Al73–O144": 3.4, "Al73–O190": 2.76, "Al87–O129": 2.7, "Al102–O137": 2.61, "Al108–O135": 2.65}}, {"eV_higher": 0.99, "net_spin_moment_mu_B": 0, "new_bonds_angstrom": {"Al49–O129": 2.02, "Al56–O195": 2.01, "Al58–O141": 2.07, "Al59–N212": 1.89, "Al60–N212": 1.89, "Al82–O137": 1.86, "Al82–N211": 1.83, "Al88–N211": 1.82, "Al90–O144": 1.92, "Al90–N212": 1.9, "Al99–O135": 1.98, "Al102–N211": 1.84}, "broken_bonds_angstrom": {"Al50–O120": 2.62, "Al60–O195": 3.11, "Al73–O144": 3.44, "Al73–O190": 2.52, "Al102–O137": 2.62, "Al108–O135": 2.55}}, {"eV_higher": 1.58, "net_spin_moment_mu_B": 0, "new_bonds_angstrom": {"Al49–O129": 2.11, "Al59–N212": 1.94, "Al60–N212": 1.94, "Al82–O137": 1.87, "Al82–N211": 1.83, "Al88–N211": 1.82, "Al90–N212": 1.76, "Al99–O135": 1.98, "Al102–N211": 1.84}, "broken_bonds_angstrom": {"Al102–O137": 2.6, "Al108–O135": 2.57}}]}, "charge +1": {"r²SCAN": [{"eV_higher": 0.06, "net_spin_moment_mu_B": 1, "new_bonds_angstrom": {"Al49–O129": 2.06, "Al56–O195": 1.99, "Al58–O141": 2.07, "Al59–N212": 1.91, "Al60–N212": 1.89, "Al82–O137": 1.87, "Al82–N211": 1.81, "Al88–N211": 1.8, "Al90–O144": 1.93, "Al90–N212": 1.9, "Al99–O135": 1.98, "Al102–N211": 1.82}, "broken_bonds_angstrom": {"Al50–O120": 2.6, "Al60–O195": 3.12, "Al73–O144": 3.42, "Al73–O190": 2.48, "Al102–O137": 2.62, "Al108–O135": 2.52}}, {"eV_higher": 0.16, "net_spin_moment_mu_B": 1, "new_bonds_angstrom": {"Al49–O129": 2.01, "Al56–O195": 1.99, "Al58–O141": 2.04, "Al59–N212": 1.91, "Al60–N212": 1.89, "Al65–O159": 2.24, "Al82–O137": 1.89, "Al82–N211": 1.81, "Al88–N211": 1.82, "Al90–O144": 1.89, "Al90–N212": 1.9, "Al99–O135": 2.0, "Al102–N211": 1.81}, "broken_bonds_angstrom": {"Al50–O120": 2.55, "Al52–O127": 2.9, "Al60–O195": 3.15, "Al73–O144": 3.39, "Al73–O190": 2.61, "Al102–O137": 2.6, "Al108–O135": 2.5}}, {"eV_higher": 0.65, "net_spin_moment_mu_B": 1, "new_bonds_angstrom": {"Al49–O129": 2.09, "Al59–N212": 1.97, "Al60–N212": 1.98, "Al82–O137": 1.89, "Al82–N211": 1.81, "Al88–N211": 1.8, "Al90–N212": 1.78, "Al99–O135": 1.99, "Al102–N211": 1.81}, "broken_bonds_angstrom": {"Al102–O137": 2.62, "Al108–O135": 2.57}}, {"eV_higher": 0.68, "net_spin_moment_mu_B": 1, "new_bonds_angstrom": {"Al49–O129": 2.1, "Al58–O141": 2.14, "Al59–N212": 1.97, "Al60–N212": 1.98, "Al82–O137": 1.88, "Al82–N211": 1.81, "Al88–N211": 1.8, "Al90–N212": 1.78, "Al99–O135": 1.99, "Al102–N211": 1.81}, "broken_bonds_angstrom": {"Al102–O137": 2.62, "Al108–O135": 2.58}}]}, "charge 0": {"r²SCAN": [{"eV_higher": 0.45, "net_spin_moment_mu_B": 0, "new_bonds_angstrom": {"Al49–O129": 2.01, "Al58–O141": 1.92, "Al59–N212": 1.86, "Al60–N212": 1.83, "Al65–O159": 1.99, "Al67–O173": 2.28, "Al82–O137": 1.91, "Al82–N211": 1.82, "Al88–N211": 1.83, "Al90–O144": 1.93, "Al90–N212": 1.75, "Al94–O171": 2.19, "Al99–O135": 2.0, "Al102–N211": 1.81}, "broken_bonds_angstrom": {"Al50–O120": 2.29, "Al52–O127": 3.09, "Al73–O144": 3.42, "Al73–O190": 2.97, "Al76–O159": 2.8, "Al80–O120": 2.62, "Al102–O137": 2.57, "Al108–O135": 2.58}}, {"eV_higher": 0.58, "net_spin_moment_mu_B": 0, "new_bonds_angstrom": {"Al49–O129": 2.09, "Al56–O195": 1.99, "Al59–N212": 1.85, "Al60–N212": 1.8, "Al82–O137": 1.87, "Al82–N211": 1.82, "Al88–N211": 1.81, "Al90–N212": 1.74, "Al99–O135": 1.99, "Al102–N211": 1.82}, "broken_bonds_angstrom": {"Al60–O195": 3.1, "Al102–O137": 2.62, "Al108–O135": 2.53}}, {"eV_higher": 0.72, "net_spin_moment_mu_B": 0, "new_bonds_angstrom": {"Al49–O129": 2.1, "Al59–N212": 1.86, "Al60–N212": 1.85, "Al82–O137": 1.9, "Al82–N211": 1.82, "Al88–N211": 1.8, "Al90–N212": 1.71, "Al99–O135": 1.99, "Al102–N211": 1.81}, "broken_bonds_angstrom": {"Al102–O137": 2.61, "Al108–O135": 2.58}}]}}, "charges_tried_and_not_held_with_the_passivant": {"r²SCAN": {"+4": "a hole lay in the stack's own filled states, wholly or in part", "−2": "an electron lay in the stack's own empty states, wholly or in part"}}, "run_times": ["r²SCAN relaxation in our DFT code, 19 runs (209 to 210 atoms): 71 to 868 s each on 16 vCPUs (AMD EPYC, AMD EPYC 9755, AMD EPYC 9R45, Intel Xeon, Intel Xeon 6975P-C).", "search of the defect's forms with the learned potential PET-MAD, 4 runs (209 atoms): 164 to 332 s each on 16 vCPUs (AMD EPYC, Intel Xeon).", "r²SCAN single point with a search for lower states in our DFT code, 4 runs (209 to 210 atoms): 210 to 346 s each on 16 vCPUs (AMD EPYC, Intel Xeon, Intel Xeon 6975P-C).", "r²SCAN rough single points on the proposed forms in our DFT code, 9 runs (209 atoms): 58 to 149 s each on 16 vCPUs (AMD EPYC, AMD EPYC 9755, Intel Xeon, Intel Xeon Platinum 8375C).", "relaxations with a learned potential, and not DFT, 14 runs (209 atoms): 8 to 24 s each on one shared H100.", "HSE06 relaxation in our DFT code, 4 runs (209 to 210 atoms): 489 to 911 s each on 16 vCPUs (AMD EPYC, Intel Xeon).", "HSE06 single point with a search for lower states in our DFT code (210 atoms): 40 s on one H200.", "HSE06 single point with a search for lower states in our DFT code, 3 runs (209 atoms): 1,231 to 3,158 s each on 16 vCPUs (AMD EPYC, Intel Xeon).", "r²SCAN relaxation in our DFT code, 52 runs (209 to 210 atoms): 14 to 43 s each on one H100.", "r²SCAN single point with a search for lower states in our DFT code, 6 runs (209 atoms): 12 to 20 s each on one H100.", "HSE06 relaxation in our DFT code, 8 runs (209 atoms): 18 to 33 s each on one H100.", "HSE06 single point with a search for lower states in our DFT code, 6 runs (209 atoms): 33 to 61 s each on one H100.", "HISS single point with a search for lower states in our DFT code, 3 runs (209 atoms): 1,714 to 2,744 s each on 16 vCPUs (AMD EPYC, Intel Xeon).", "HISS single point with a search for lower states in our DFT code (210 atoms): 93 s on one H200.", "TASK single point with a search for lower states in our DFT code, 4 runs (209 to 210 atoms): 248 to 455 s each on 16 vCPUs (AMD EPYC).", "HISS single point with a search for lower states in our DFT code, 4 runs (209 atoms): 49 to 86 s each on one H100.", "TASK single point with a search for lower states in our DFT code, 4 runs (209 atoms): 13 to 21 s each on one H100."]}